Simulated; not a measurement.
{"formula": "Y6AuSb2", "space_group": "P-62m", "property": "relaxed structure and formation energy", "method": {"name": "r²SCAN+rVV10", "program": "our DFT code", "known_error": "On compounds with a large volume per atom in our tests, it missed measured formation enthalpies by 0.06 eV per atom and volumes by 1.7% on average. Its competing phases and elements may have used any of our builds. Put on one zero, their energies agreed within 0.13 meV per atom in nine of ten, but about one magnetic run in fifty ended in another state."}, "notes": ["A learned potential took the relaxation's first steps, and DFT finished it. No distortion of lower symmetry was looked for, except any that an order of spins or orbitals brings, so the crystal may be unstable against one.", "The values with spin–orbit coupling rest on a further run, with no atom moved and the spins started along c. All the others leave it out. In our tests on six compounds, our DFT code and VASP differed by 0.01 eV per atom on average in the coupling's effect on the formation energy.", "The hull is built from a list of measured and predicted phases of these elements, in the same method. Most of those were relaxed by a learned potential and then loosely by DFT, which in a few left the potential's cell as it was.", "In our tests the cohesive energies of 22 transition metals missed by 0.4 eV per atom on average, and a compound carries its elements' errors in proportion.", "The states at the Fermi level are averaged over about 0.1 eV.", "A label such as Y1 counts that element's sites, in the structure's order.", "The formation energy is relative to hcp Y (ferromagnetic in r²SCAN+rVV10, unlike the real metal; the moments lower that metal by about 40 meV per Y atom), fcc Au and rhombohedral Sb.", "Our list of phases has no other structure of this formula, so none was compared.", "r²SCAN+rVV10 can give a metal moments that are too large, or that the real one lacks, and can choose the wrong order."], "structure": {"cell": {"a": 8.287, "c": 4.194}, "sites": [["Y", "3f", 0.4066, 0, 0], ["Y", "3g", 0.7531, 0, 0.5], ["Au", "1a", 0, 0, 0], ["Sb", "2d", "1/3", "2/3", 0.5]], "relaxed_in": "r²SCAN+rVV10", "before_relaxation": {"source": "a calculated one from the Alexandria database", "space_group": "P-62m", "cell": {"a": 8.384, "c": 4.146}, "sites": [["Y", "3f", 0.4033, 0, 0], ["Y", "3g", 0.7488, 0, 0.5], ["Au", "1a", 0, 0, 0], ["Sb", "2d", "1/3", "2/3", 0.5]]}}, "values": {"formation_energy_eV_per_atom": -0.887, "energy_above_hull_meV_per_atom": 7, "cohesive_energy_eV_per_atom": 4.83, "band_gap_eV": 0.0, "states_at_fermi_level_per_eV_per_atom": 0.6, "unenhanced_sommerfeld_coefficient_mJ_per_K2_per_mol_of_atoms": 1.41, "density_g_per_cm3": 6.48, "volume_Å3_per_atom": 27.71, "magnetic_order": "ferromagnetic", "kind_of_order_is_decided_in_this_method": true, "net_moment_μB_per_formula_unit": 5.15, "formation_energy_with_spin_orbit_eV_per_atom": -0.899, "band_gap_with_spin_orbit_eV": 0.0, "states_at_fermi_level_with_spin_orbit_per_eV_per_atom": 0.62, "dimensions_of_bonding": 3, "is_polar": false, "nearest_neighbours_Å": {"Y–Au": 2.93, "Y–Sb": 3.18}, "neighbours": {"Y1": "4 Sb at 3.27 Å, 1 Au at 3.37 Å and 6 Y (2 at 3.56 and 4 at 3.61 Å)", "Y2": "2 Au at 2.93 Å, 2 Sb at 3.18 Å and 8 Y (2 at 3.54, 2 at 3.56 and 4 at 3.61 Å)", "Au": "9 Y (6 at 2.93 and 3 at 3.37 Å) [tricapped trigonal prism]", "Sb": "9 Y (3 at 3.18 and 6 at 3.27 Å)"}, "lowest_mixture_of_other_formulas": [{"formula": "Y5Sb3", "space_group": "P6_3/mcm", "share_of_atoms": 0.593, "formation_energy_eV_per_atom": -1.117, "structure_is_from": "the Materials Project"}, {"formula": "Y2Au", "space_group": "Pnma", "share_of_atoms": 0.333, "formation_energy_eV_per_atom": -0.695, "structure_is_from": "the Materials Project"}, {"formula": "Y", "share_of_atoms": 0.074}], "energy_above_that_mixture_meV_per_atom": 7}, "run_times": {"relaxation_and_ground_state": ["The learned potential PET-MAD, first guess at the structure, which DFT may not use (9 atoms): 12 s on 4 vCPUs (AMD EPYC).", "Our DFT code, r²SCAN+rVV10 single point, 5 runs (9 atoms): from 11 s (225 k-points, light settings) to 37 s (250 k-points, spin-polarised, light settings) on 4 vCPUs (AMD EPYC), summing to 2.0 min.", "Our DFT code, r²SCAN+rVV10 single point, 7 runs (spin-polarised): from 13 s (9 atoms, 324 k-points, light settings) to 62 s (18 atoms, 162 k-points, light settings) on 16 vCPUs (AMD EPYC), summing to 3.7 min.", "Our DFT code, r²SCAN+rVV10 relaxation, 4 runs (spin-polarised): from 19 s (9 atoms, 225 k-points, 5 steps) to 98 s (18 atoms, 84 k-points, 5 steps) on 16 vCPUs (AMD EPYC), summing to 3.9 min.", "Our DFT code, r²SCAN+rVV10 single point, 3 runs (18 atoms, 5×5×5 k-mesh, spin-polarised, light settings): 2.2 to 4.1 min each on 16 vCPUs (AMD EPYC), summing to 10 min.", "Our DFT code, r²SCAN+rVV10 single point with band energies (9 atoms, 432 k-points, bands at 98 k-points, spin-polarised): 32 s on 16 vCPUs (AMD EPYC).", "Our DFT code, r²SCAN+rVV10 single point with density of states (9 atoms, 112 k-points, 896-point k-mesh for the density of states, spin-polarised): 11 s on 16 vCPUs (AMD EPYC).", "Our DFT code, r²SCAN+rVV10+SOC single point with density of states (9 atoms, 112 k-points, 896-point k-mesh for the density of states): 39 s on 16 vCPUs (AMD EPYC).", "Together these used 5.3 vCPU-hours."]}}